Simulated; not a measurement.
{"formula": "BaMgF4", "space_group": "Cmc2_1", "property": "the elastic constants, and the bulk, shear and Young's moduli, in HSE06", "method": {"name": "small strains in HSE06, starting from the crystal as relaxed in HSE06", "program": "dft", "run_in": "HSE06", "as_run": ["The DFT code strained the relaxed crystal in HSE06. Its stresses are corrected for a coarse k-mesh by runs of r²SCAN."], "by_quantity": ["bulk modulus: HSE06, Hill's mean"], "in_general": "The crystal is relaxed in HSE06, with D3 dispersion if its ground state is in HSE06+D3 or has layers, chains or molecules, and strained slightly along each independent direction, in its magnetic order. Each cell's atoms are relaxed on a coarse k-mesh, and r²SCAN's change of stress on a fine one corrects for that, except in magnetic, correlated or nearly gapless insulators. The moduli are Hill's means at 0 K. The DFT code relaxes the crystal and each strained cell's atoms, and gives the stresses. Our own scripts combine them and fit the constants."}, "notes": ["The DFT code strained the relaxed crystal in HSE06. Its stresses are corrected for a coarse k-mesh by runs of r²SCAN."], "structure": {"cell": {"a": 4.114, "b": 14.719, "c": 5.858}, "sites": [["Ba", "4a", 0, 0.1507, 0], ["Mg", "4a", 0, 0.4162, 0.0422], ["F", "4a", 0, 0.0792, 0.556], ["F", "4a", 0, 0.3045, 0.2317], ["F", "4a", 0, 0.3381, 0.7738], ["F", "4a", 0, 0.4729, 0.3581]], "relaxed_in": "HSE06", "starting_structure": "a measured one from the Crystallography Open Database"}, "values": {"bulk_modulus_in_HSE06_in_GPa": 61, "shear_modulus_in_HSE06_in_GPa": 31, "Young's_modulus_in_HSE06_in_GPa": 80}, "notes_on_the_results": {"notes": ["Elastic constants in GPa (atoms relaxed under strains of about 1%, x along a and y in the plane of a and b): C₁₁ = 134, C₁₂ = 35.2, C₁₃ = 66.3, C₂₂ = 77.9, C₂₃ = 31.3, C₃₃ = 99.5, C₄₄ = 22.0, C₅₅ = 53.9, C₆₆ = 30.9.", "A polycrystal, by Hill's mean: bulk modulus 60.9 GPa, shear modulus 31.4 GPa, Young's modulus 80.4 GPa, Poisson's ratio 0.28.", "Held at the hybrid's lattice and not its own, and with its atoms relaxed, r²SCAN gives a bulk modulus of 58.4 GPa and a shear modulus of 32.4 GPa."]}, "run_times": {"this_calculation": ["r²SCAN relaxation in a fixed cell for the elastic constants, 7 runs (12 atoms, 135 k-points): from 15 s (6 steps) to 42 s (7 steps) on 16 vCPUs, summing to 3.1 min.", "HSE06 relaxation in a fixed cell for the elastic constants, 6 runs (12 atoms, 36 k-points): from 2.3 min to 2.9 min (both of those: 5 steps) on 16 vCPUs, summing to 15 min.", "r²SCAN single point for the elastic constants, 12 runs (12 atoms): from 4 s (36 k-points) to 16 s (135 k-points) on 4 vCPUs (AMD EPYC), summing to 96 s.", "Together these used 5.0 vCPU-hours."]}}